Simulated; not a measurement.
{"formula": "Ca3Fe2O5Br2", "space_group": "I4/mmm", "property": "magnetic ordering temperature, exchange couplings and magnons", "method": {"name": "r²SCAN linear response, with a classical Monte Carlo", "program": "The DFT code and UppASD 6.0.2", "known_error": "On insulators it came within a fifth of the measured ordering temperature for 10 of 16 in our first test, but within a quarter for only 3 of 11 in a second, where it gave 0.5 to 5 times the measured one."}, "notes": ["The spins are turned slightly, with all the electrons free to relax, and the energy is mapped on E = −Σ J e·e over pairs of unit vectors, so a positive J favours parallel spins.", "The response is on a k-mesh of 72 points, with 252 empty bands and a smearing of 0.05 eV.", "The response leaves out the U with which the crystal was relaxed.", "The Curie–Weiss temperature is much rougher than an ordering temperature, and can have the wrong sign where couplings compete.", "A coupling's neighbours are the number of such pairs that an atom of its first site has, on average.", "With the same couplings, quantum spins S would have mean-field and Curie–Weiss temperatures (S + 1)/S times as large as these classical ones.", "For Cr, Mn, Fe and Ni, r²SCAN's couplings are about 1.1 to 1.7 times too strong (judging by Alaei et al., arXiv:2504.15764). Classical spins order too low, which partly hides that in the temperature.", "The remaining notes are on the crystal's structure and ground state.", "In our tests on oxides, the gap in r²SCAN with a U missed measured ones by 0.5 eV on average, and was about as often too wide as too narrow.", "r²SCAN+U+rVV10 can choose the wrong magnetic order, or give one to a crystal that really has none."], "caution": "Some of these results are doubtful; see the notes after them.", "values": {"neel_temperature_K": 608, "mean_field_temperature_K": 1230, "curie_weiss_temperature_K": -1230, "model_keeps_the_order": true, "magnon_bandwidth_meV": 138, "fastest_magnon_speed_km_per_s": 50, "mean_spins_with_what_they_induce_μB": {"Fe": 4.58}, "chief_couplings": [{"pair": "Fe–Fe", "distance_Å": 3.76, "neighbours": 1, "spins": "opposed", "J_meV": -106.1}, {"pair": "Fe–Fe", "distance_Å": 3.87, "neighbours": 4, "spins": "opposed", "J_meV": -52.5}, {"pair": "Fe–Fe", "distance_Å": 5.39, "neighbours": 4, "spins": "parallel", "J_meV": -2.6}, {"pair": "Fe–Fe", "distance_Å": 5.47, "neighbours": 4, "spins": "parallel", "J_meV": 1.1}]}, "structure": {"cell": {"a": 3.867, "c": 24.987}, "sites": [["Ca", "2a", 0, 0, 0], ["Ca", "4e", 0, 0, 0.1412], ["Fe", "4e", 0, 0, 0.4248], ["O", "2b", 0, 0, 0.5], ["O", "8g", 0, 0.5, 0.0849], ["Br", "4e", 0, 0, 0.3037]], "relaxed_in": "r²SCAN+U+rVV10 (U = 2.5 eV on Fe)", "starting_structure": "a calculated one from the Materials Project"}, "ground_state": {"method": "r²SCAN+U+rVV10", "program": "dft", "energy_above_hull_meV_per_atom": 8, "magnetic_order": "antiferromagnetic"}, "notes_on_the_results": {"notes": ["In this calculation it is an insulator.", "All of one atom's couplings add up to: Fe +318 meV. In such a sum each counts as positive where it favours this order. The model fades them out between 7 and 14 Å, and each sum is of the faded ones, though the chief couplings are given whole. In the model, parallel spins lie 318 meV per spin above this order, with the structure held.", "In the model this order is stable against every small turn, so no spiral, canting or other order lies lower.", "In one direction its order has next to no stiffness, since its layers or chains are hardly coupled or since couplings cancel, and a lone layer or chain of such spins never quite orders. So the Monte Carlo's figure is only an estimate: the temperature at which the order spreads across the finite sample that was simulated, or across one of its layers. Whether and where the real crystal orders would depend on its anisotropy and on quantum fluctuations, which are left out.", "The magnons are from linear spin-wave theory without anisotropy. The long waves' speed in the slowest direction couldn't be settled."]}, "run_times": {"this_property": ["r²SCAN single point (24 atoms, 48 k-points, spin-polarised, light settings): 9 s on 16 vCPUs (AMD EPYC).", "r²SCAN single point with exchange couplings (24 atoms, 72 k-points, spin-polarised): 3.6 min on 16 vCPUs (AMD EPYC).", "UppASD, classical Heisenberg Monte Carlo temperature scan with the model's ground state and spin waves (4 spins and 258 couplings per cell, supercells of some thousands of spins): 26 s on 16 vCPUs (Intel Xeon).", "Together these used 67 vCPU-minutes."]}}